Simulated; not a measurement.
{"material": "amorphous Y₂O₃", "defect": "Al in place of Y", "method": "These results are calculated by density functional theory, in the hybrid HSE06 unless a key names another functional. The film is modelled by 6 periodic cells, with no surface, which were chosen from 12 for a low energy and a wide gap. First the learned potential PET-MAD-S 1.6 quenched them from the melt at about 600 K/ps, with springs to keep hot anions from pairing. r²SCAN then aged each by keeping whichever of over 100 local disturbances lowered it, and r²SCAN+rVV10 relaxed it to zero stress. Plain r²SCAN then relaxed its atoms once more. Each site is a random Y atom of a cell. The film only relaxes about the defect, and isn't melted or annealed with it, so an impurity that was there during growth may be bonded otherwise. Our plane-wave PAW DFT code relaxed each charge at fixed volume and spin, first in r²SCAN (500 eV) from distorted starts and from the neighbouring charges' structures, and then in HSE06 (450 eV) from the best of those, at the k-point (¼, ¼, ¼), with Γ too for the band edges. Spin–orbit coupling and zero-point motion are left out. Charged cells have Kumagai and Oba's correction, and vertical levels that of Gake et al., both in our own code, with the film's dielectric constants from perturbation theory in r²SCAN, at Γ in one to three of its cells.", "known_error": "In our tests, mostly on vacancies, H and main-group guests in oxides and nitrides, a site's thermodynamic level in HSE06 moved by 0.05 eV in VASP at the same structures (root mean square), by 0.2 in a cell four times as large, and by 0.2 with 60% more starts, which moved a mean of six sites by 0.1. Most hardly moved, and a few by 1 eV or more. Those starts moved HSE06's vertical levels by 0.4 eV, and formation energies in both HSE06 and r²SCAN by 0.2, apart from two sites in Si₃N₄. Where we compared them, HSE06's gaps of such cells lay from about 1.5 eV under measured ones (SiO₂ and AlN) to about 1 over (Nb₂O₅), so whether a level near an edge is in a real film's gap isn't settled.", "check_against_measurements": "In HSE06, eleven vertical levels in amorphous oxides were 0.9 eV from measured absorption, photoemission and detrapping energies (root mean square), which misses our bar of 0.6, though an absorption also has the attraction that these leave out. The error in a change was 1.2 eV, against 2.1 for predicting none. HSE06's thermodynamic levels in two silicate glasses failed against redox potentials in melts: under 80% of pairs were in order, and changes were worse than predicting none. A melt compensates each charge and these cells don't, and the errors follow the defect's charge, by about 1 eV for each unit.", "definitions": "A level is the Fermi level at which two relaxed charges are equal in energy, whatever barrier lies between them. A vertical level keeps the atoms of its first charge, and has no attraction between electron and hole. Each method's edges are its own highest filled and lowest empty levels of the same cell with nothing added. They can be tail states, and they and the film's own traps can lie on the miscoordinated atoms that a fast quench leaves. U is the level at which a charge gains an electron less that at which it loses one. It is given only at sites where every carrier is on or beside the defect, and the spin on the Al changes in both steps with no bond between anions made or broken, so its mean needn't be the difference of the mean levels. A carrier counts as spread if under about half of it lies in a sphere of 15 atoms' volume. So small a cell can't hold a shallow, hydrogen-like state. A state with no unpaired electron is spin-restricted. Each method has its own state of each charge, which is the lowest that it found, except that one with a spread carrier has to be 0.7 eV lower to count, and one with a carrier trapped elsewhere 0.5 eV. Charges that weren't tried can be lower, as the film itself can trap further carriers. A bond is any contact within 0.45 Å of the covalent radii's sum that no third atom bridges at over 80°. Formation energies have the Fermi level at the method's own valence edge, and exchange atoms with fcc Al and hcp Y. They leave out what the glass itself gained, where undoing the defect shows a gain. If the Al held all the change, its formal valence would be the charge plus 3.", "charges_tried": ["+1", "0", "−1"], "sites": 6, "levels": [{"charges": "+1/0", "above_valence_edge_in_hse06_ev": {"mean": 0.91, "standard_deviation": 0.32, "sites": 6}, "below_conduction_edge_in_hse06_ev": {"mean": 4.29, "standard_deviation": 0.35, "sites": 6}, "above_valence_edge_by_site_in_hse06_ev": [0.67, 0.56, 1.48, 0.91, 0.86, 0.98], "above_valence_edge_where_all_carriers_are_on_or_beside_the_defect_in_hse06_ev": {"mean": 0.61, "standard_deviation": 0.08, "sites": 2}, "above_valence_edge_in_r2scan_ev": {"mean": 0.19, "standard_deviation": 0.37, "sites": 6}, "notes_on_hse06": ["At 4 of the 6 sites a carrier lies mainly on the film's atoms beyond the defect's first neighbours at charge +1, in a trap that the film has anyway or that the defect made.", "At 2 of the 6 sites the spin changes on the atoms beside the Al, and hardly on the Al itself."]}, {"charges": "0/−1", "above_valence_edge_in_hse06_ev": {"mean": 4.8, "standard_deviation": 0.23, "sites": 6}, "below_conduction_edge_in_hse06_ev": {"mean": 0.39, "standard_deviation": 0.16, "sites": 6}, "above_valence_edge_by_site_in_hse06_ev": [5.06, 4.69, 4.94, 4.7, 4.44, 4.97], "above_valence_edge_where_all_carriers_are_on_or_beside_the_defect_in_hse06_ev": {"mean": 4.97, "sites": 1}, "above_valence_edge_in_r2scan_ev": {"mean": 3.99, "standard_deviation": 0.22, "sites": 6}, "notes_on_hse06": ["At 5 of the 6 sites a carrier lies mainly on the film's atoms beyond the defect's first neighbours at charge −1, in a trap that the film has anyway or that the defect made."]}], "vertical_levels": [{"from_charge": "+1", "to_charge": "0", "above_valence_edge_in_hse06_ev": {"mean": 2.52, "standard_deviation": 0.14, "sites": 2}, "below_conduction_edge_in_hse06_ev": {"mean": 2.79, "standard_deviation": 0.02, "sites": 2}, "above_valence_edge_by_site_in_hse06_ev": [2.63, 2.42, null, null, null, null], "notes_on_hse06": ["At 4 of the 6 sites there is no value, as a carrier lay away from the defect, the orbital nearest the gap wasn't the defect's, the changed state wasn't found on it, or a calculation failed. The mean leaves such sites out."]}, {"from_charge": "−1", "to_charge": "0", "above_valence_edge_in_hse06_ev": {"mean": 3.3, "sites": 1}, "below_conduction_edge_in_hse06_ev": {"mean": 1.8, "sites": 1}, "above_valence_edge_by_site_in_hse06_ev": [null, null, null, null, null, 3.3], "notes_on_hse06": ["At 5 of the 6 sites there is no value, as a carrier lay away from the defect, the orbital nearest the gap wasn't the defect's, the changed state wasn't found on it, or a calculation failed. The mean leaves such sites out."]}], "states_in_hse06": [{"charge": "+1", "sites_by_where_its_carriers_lie": {"some trapped elsewhere in the film": 4, "on or beside the defect": 2}, "sites_where_it_is_the_lowest_of_the_charges_tried_somewhere_in_the_gap": 6, "sites_by_unpaired_electrons": {"1": 6}, "sites_by_element_with_most_spin": {"O": 6}, "the_guests_spin_and_bonds_are_of": "the 2 of these sites with no carrier elsewhere", "spin_on_the_added_Al_where_the_state_has_unpaired_electrons": {"mean": -0.01, "standard_deviation": 0.0, "sites": 2}, "bonds_of_the_added_Al": {"O": {"mean_number": 5.0, "mean_length_angstrom": 1.88}}, "formation_energy_in_r2scan_ev": {"mean": 1.36, "standard_deviation": 0.82, "sites": 6}}, {"charge": "0", "sites_where_it_is_the_lowest_of_the_charges_tried_somewhere_in_the_gap": 6, "sites_by_unpaired_electrons": {"0": 6}, "bonds_of_the_added_Al": {"O": {"mean_number": 4.0, "mean_length_angstrom": 1.79}}, "formation_energy_in_r2scan_ev": {"mean": 1.56, "standard_deviation": 0.78, "sites": 6}}, {"charge": "−1", "sites_by_where_its_carriers_lie": {"some trapped elsewhere in the film": 5, "on or beside the defect": 1}, "sites_where_it_is_the_lowest_of_the_charges_tried_somewhere_in_the_gap": 6, "sites_by_unpaired_electrons": {"1": 6}, "sites_by_element_with_most_spin": {"Y": 5, "Al": 1}, "the_guests_spin_and_bonds_are_of": "the 1 of these sites with no carrier elsewhere", "spin_on_the_added_Al_where_the_state_has_unpaired_electrons": {"mean": 0.27, "sites": 1}, "bonds_of_the_added_Al": {"O": {"mean_number": 4.0, "mean_length_angstrom": 1.85}}, "formation_energy_in_r2scan_ev": {"mean": 5.54, "standard_deviation": 0.8, "sites": 6}}], "film": {"cells": 6, "atoms_in_a_cell": {"O": 63, "Y": 42}, "atoms_of_all_its_cells_by_number_of_bonds_in_r2scan": {"O": {"3": 35, "4": 296, "5": 45, "6": 2}, "Y": {"5": 39, "6": 160, "7": 53}}, "density_in_r2scan_rvv10_g_per_cm3": 5.09, "static_dielectric_constant_in_r2scan": 17.94, "electronic_dielectric_constant_in_r2scan": 3.91, "gap_in_hse06_ev": 5.2, "gap_in_r2scan_ev": 4.19, "cells_found_to_trap_one_hole_stably_with_nothing_added_in_hse06": "6 of 6", "level_of_that_hole_above_valence_edge_in_hse06_ev": {"mean": 0.88, "standard_deviation": 0.12, "sites": 6}, "cells_found_to_trap_one_electron_stably_with_nothing_added_in_hse06": "6 of 6", "level_of_that_electron_above_valence_edge_in_hse06_ev": {"mean": 4.74, "standard_deviation": 0.13, "sites": 6}}, "run_times": ["a batch of r²SCAN relaxations in our DFT code, 101 runs (105 atoms): 16 to 1,049 s each on 16 vCPUs (AMD EPYC, Intel Xeon).", "a batch of r²SCAN single points in our DFT code, 6 runs (105 atoms): 10 to 14 s each on 16 vCPUs (AMD EPYC).", "a batch of HSE06 relaxations in our DFT code, 44 runs (105 atoms): 95 to 3,477 s each on 16 vCPUs (AMD EPYC, Intel Xeon).", "a batch of HSE06 single points in our DFT code, 9 runs (105 atoms): 34 to 136 s each on 16 vCPUs (AMD EPYC)."]}